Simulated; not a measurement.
{"formula": "RhGeO4", "space_group": "I4_1md", "property": "relaxed structure and formation energy", "method": {"name": "r²SCAN", "program": "dft", "known_error": "On oxides and halides in our tests, it missed measured formation enthalpies by 0.07 eV per atom and volumes by 1% on average. Its competing phases and elements may have used any of our builds. Put on one zero, their energies agreed within 0.13 meV per atom in nine of ten, but about one magnetic run in fifty ended in another state."}, "notes": ["A learned potential took the relaxation's first steps, and DFT finished it. No distortion of lower symmetry was looked for, except any that an order of spins or orbitals brings, so the crystal may be unstable against one.", "The hull is built from a list of measured and predicted phases of these elements, in the same method. Most of those were relaxed by a learned potential and then loosely by DFT, which in a few left the potential's cell as it was.", "In our tests the cohesive energies of 22 transition metals missed by 0.4 eV per atom on average, and a compound carries its elements' errors in proportion.", "The states at the Fermi level are averaged over about 0.1 eV.", "A label such as O1 counts that element's sites, in the structure's order.", "The formation energy is relative to fcc Rh, diamond Ge and O₂ molecules.", "Our list of phases has no other structure of this formula, so none was compared.", "Without a U, r²SCAN can turn an insulating oxide or halide with moments into a metal.", "The calculation leaves out spin–orbit coupling, which is strong on Rh, and can change or remove the moments, and with them the order and any gap.", "r²SCAN can give a metal moments that are too large, or that the real one lacks, and can choose the wrong order."], "structure": {"cell": {"a": 6.287, "c": 5.997}, "sites": [["Rh", "4a", 0, 0, 0], ["Ge", "4a", 0, 0, 0.4975], ["O", "8b", 0, 0.3038, 0.513], ["O", "8b", 0, 0.3075, 0.9923]], "relaxed_in": "r²SCAN", "before_relaxation": {"source": "a calculated one from the Alexandria database", "space_group": "I4_1md", "cell": {"a": 6.385, "c": 6.082}, "sites": [["Rh", "4a", 0, 0, 0], ["Ge", "4a", 0, 0, 0.4976], ["O", "8b", 0, 0.3045, 0.5129], ["O", "8b", 0, 0.3079, 0.9928]]}}, "values": {"formation_energy_eV_per_atom": -1.364, "energy_above_hull_meV_per_atom": 23, "cohesive_energy_eV_per_atom": 4.81, "band_gap_eV": 0.0, "states_at_fermi_level_per_eV_per_atom": 0.13, "unenhanced_sommerfeld_coefficient_mJ_per_K2_per_mol_of_atoms": 0.3, "density_g_per_cm3": 6.71, "volume_Å3_per_atom": 9.88, "magnetic_order": "ferromagnetic", "kind_of_order_is_decided_in_this_method": true, "net_moment_μB_per_formula_unit": 1.0, "dimensions_of_bonding": 3, "is_polar": true, "nearest_neighbours_Å": {"Ge–O": 1.87, "Rh–O": 1.93}, "neighbours": {"Rh": "6 O (2 at 1.93, 2 at 1.96 and 2 at 2.00 Å) [RhO₆ octahedron, angles 76 to 104°]", "Ge": "6 O (2 at 1.87, 2 at 1.90 and 2 at 1.91 Å) [GeO₆ octahedron, angles 79 to 99°]", "O1": "2 Ge at 1.87 and 1.91 Å and 1 Rh at 2.00 Å", "O2": "1 Ge at 1.90 Å and 2 Rh at 1.93 and 1.96 Å"}, "shortest_distances_of_other_pairs_Å": {"Rh–Ge": 2.98, "Rh–Rh": 3.48, "Ge–Ge": 3.48}, "lowest_mixture_of_other_formulas": [{"formula": "GeO2", "space_group": "P4_2/mnm", "share_of_atoms": 0.5, "formation_energy_eV_per_atom": -1.818, "structure_is_from": "the Materials Project"}, {"formula": "RhO2", "space_group": "P4_2/mnm", "share_of_atoms": 0.5, "formation_energy_eV_per_atom": -0.956, "structure_is_from": "the Materials Project"}], "energy_above_that_mixture_meV_per_atom": 23}, "notes_on_the_results": {"notes": ["Through its 6 O, Rh shares edges with 2 Ge, and corners with 4 Rh (Rh–O–Rh 127°) and 4 Ge. Through its 6 O, Ge shares edges with 2 Rh, and corners with 4 Rh and 4 Ge (Ge–O–Ge 134°).", "The relaxed crystal is itself among the listed phases, one from Alexandria.", "It has no gap, as the valence and conduction bands overlap, by at least 0.54 eV."]}, "run_times": {"relaxation_and_ground_state": ["The learned potential PET-MAD, first guess at the structure, which DFT may not use (12 atoms): 11 s on 4 vCPUs (Intel Xeon).", "r²SCAN single point, 5 runs (12 atoms): from 8 s (6×6×6 k-mesh, light settings) to 20 s (6×6×6 k-mesh, spin-polarised, light settings) on 4 vCPUs (AMD EPYC), summing to 68 s.", "r²SCAN single point, 9 runs (spin-polarised): from 11 s (12 atoms, 9×9×9 k-mesh) to 1.7 min (48 atoms, 192 k-points) on 16 vCPUs (AMD EPYC), summing to 4.0 min.", "r²SCAN relaxation, 3 runs (spin-polarised): from 16 s (12 atoms, 7×7×7 k-mesh, 6 steps) to 39 s (48 atoms, 48 k-points, 5 steps) on 16 vCPUs (AMD EPYC), summing to 77 s.", "r²SCAN single point with band energies, 5 runs (12 atoms, 768 k-points, spin-polarised): from 13 s (bands at 9 k-points) to 50 s (bands at 571 k-points) on 16 vCPUs (AMD EPYC), summing to 1.9 min.", "Together these used 2.0 vCPU-hours."]}}